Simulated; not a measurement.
{"formula": "CuAl2(SeO3)4", "space_group": "P2_1/c", "property": "effective masses", "method": {"name": "r²SCAN+rVV10 without spin–orbit coupling or phonons, as the bare bands' conductivity masses, averaged over each edge's carriers at 300 K", "program": "The DFT code and BoltzTraP2 26.3.1"}, "notes": ["The layers lie in the bc plane.", "A carrier's mass is the harmonic mean over directions.", "The distance to the next band is the least at one k-point, among the states within 0.1 eV of the edge.", "The moments are held in their order, which a real crystal may have lost at 300 K. Another order, even of nearly the same energy, can halve or double a heavy mass.", "Values are capped at 50 mₑ. A heavier mass is only rough, and the interpolation's noise can make it far too light.", "Coordinates of k are in the reciprocal axes of the conventional cell.", "The remaining notes are on the crystal's structure and ground state.", "r²SCAN binds monovalent Cu in oxides too weakly against divalent Cu and the metal, by about 0.1 eV for each Cu atom in our test against measurement. So it makes Cu₂O unstable against CuO and Cu, though the real one is stable.", "Without a U, the gap in r²SCAN+rVV10 of a compound with moments on an open d shell can be several times too narrow.", "r²SCAN+rVV10 can choose the wrong magnetic order, or give one to a crystal that really has none."], "caution": "Some of these results are doubtful; see the notes after them.", "structure": {"cell": {"a": 16.631, "b": 4.501, "c": 14.659, "beta": 115.49}, "sites": [["Cu", "2a", 0, 0, 0], ["Cu", "2b", 0.5, 0, 0], ["Al", "4e", 0.0771, 0.0866, 0.728], ["Al", "4e", 0.4215, 0.6077, 0.1537], ["Se", "4e", 0.1075, 0.6115, 0.9012], ["Se", "4e", 0.1812, 0.5742, 0.6643], ["Se", "4e", 0.3184, 0.1, 0.9886], ["Se", "4e", 0.3935, 0.1355, 0.2977], ["O", "4e", 0.0089, 0.744, 0.3962], ["O", "4e", 0.0398, 0.1081, 0.2981], ["O", "4e", 0.0946, 0.6958, 0.1472], ["O", "4e", 0.1285, 0.0819, 0.0475], ["O", "4e", 0.1414, 0.6187, 0.3472], ["O", "4e", 0.1745, 0.1886, 0.2446], ["O", "4e", 0.3224, 0.6768, 0.5703], ["O", "4e", 0.3572, 0.0931, 0.7111], ["O", "4e", 0.3694, 0.5573, 0.4213], ["O", "4e", 0.4074, 0.1846, 0.5598], ["O", "4e", 0.4589, 0.5822, 0.7568], ["O", "4e", 0.4934, 0.2242, 0.8871]], "relaxed_in": "r²SCAN+rVV10", "starting_structure": "a guess, made by putting other elements into another crystal's structure, and relaxing or resizing it with learned potentials"}, "values": {"electron_mass_mₑ": "over 50", "electron_masses_by_direction_mₑ": {"along b": 44, "at 2° from [101]": "over 50", "at 10° from [10−1]": "over 50"}, "electron_mass_within_layers_mₑ": "over 50", "electron_density_of_states_mass_mₑ": 11, "effective_density_of_conduction_states_at_300_K_per_cm3": 8.9e+20, "conduction_bottom_at": "zone-boundary point k = (0.5, 0, −0.5)", "distance_to_the_next_conduction_band_of_its_spin_eV": 0.17, "hole_mass_mₑ": "over 50", "hole_masses_by_direction_mₑ": {"at 2° from c": "over 50", "along b": "over 50", "at 2° from the normal to the bc plane": "over 50"}, "hole_mass_within_layers_mₑ": "over 50", "hole_density_of_states_mass_mₑ": 15, "effective_density_of_valence_states_at_300_K_per_cm3": 1.5e+21, "valence_top_at": "near k = (0.12, 0.22, 0.06)", "distance_to_the_next_valence_band_of_its_spin_eV": 0.09}, "ground_state": {"method": "r²SCAN+rVV10", "program": "dft", "energy_above_hull_meV_per_atom": 5, "magnetic_order": "antiferromagnetic", "kind_of_order_is_decided_in_this_method": false}, "notes_on_the_results": {"notes": ["The conduction band comes within 0.02 eV of its bottom at Γ too.", "Electrons, whose edge lies at the zone-boundary point k = (0.5, 0, −0.5): 43.8 mₑ along b, 960 at 2° from [101] and 6200 at 10° from [10−1], with a harmonic mean of 120. Within the layers the mass runs from 43.8 mₑ along b to 3200 along c, with a harmonic mean of 86, or 46.7 with the heavier counted as 50. Their band comes within 0.02 eV of that edge at Γ, where the gap counts as direct. Their density-of-states mass, with all bands and valleys, is 10.8 mₑ. At the edge's own wavevector, the next band of its spin lies 0.19 eV higher. Among the states within 0.1 eV of the edge, that vertical distance falls to about 0.17 eV.", "The valence band comes within 0.02 eV of its top at Γ too.", "Holes, whose edge lies at a point near k = (0.12, 0.22, 0.06): 120 mₑ at 2° from c, 350 along b and 1400 at 2° from the normal to the bc plane, with a harmonic mean of 250. Within the layers the mass runs from 120 mₑ along c to 350 along b, with a harmonic mean of 180. Their band comes within 0.02 eV of that edge at Γ, where the gap counts as direct. Their density-of-states mass, with all bands and valleys, is 15.2 mₑ. At the edge's own wavevector, the next band of its spin lies 0.13 eV lower. Among the states within 0.1 eV of the edge, that vertical distance falls to about 0.09 eV.", "The gap of these bands, 1.77 eV, is well under HSE06's, 4.03, but HSE06 can overstate the gaps of such compounds, so either may be the nearer.", "A check of the slopes at some points suggests that the interpolation makes the holes about 10% too heavy.", "The remaining notes are on the crystal's structure and ground state.", "The magnetic order is undecided, since the lowest states are too close to rank with confidence.", "The gap depends on the order: in r²SCAN+rVV10 and on the same k-points, another state, with a net moment of 1.0 μB per formula unit, has a gap that is 0.15 eV narrower."], "on_the_method": {"known_error": "We have no test on magnets or on bands as narrow as its electrons' and holes', whose masses depend strongly on the functional, and whose real carriers often hop as small polarons."}}, "run_times": {"this_property": ["r²SCAN+rVV10 single point with band energies, 7 runs (76 atoms, 48 k-points, spin-polarised): from 90 s (bands at 31 k-points) to 13 min (bands at 160 k-points) on 16 vCPUs, summing to 34 min.", "BoltzTraP2, band interpolation and Boltzmann transport (76 atoms, 12 bands, 31 irreducible k-points): 4 s on 4 vCPUs (Intel Xeon).", "Together these used 9.0 vCPU-hours."]}}